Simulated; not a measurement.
{"formula": "Mo2Pd3Pt2", "space_group": "C2/m", "property": "electric field gradients and quadrupole couplings", "method": {"name": "r²SCAN", "program": "our DFT code", "known_error": "These runs use's own PAW data, which differ from the ground state's."}, "notes": ["The gradients are for atoms at rest. Vzz is the tensor's principal value of largest size. A coupling is the size of eQVzz/h, for the isotope's tabulated quadrupole moment Q (Stone, IAEA, INDC(NDS)-0833, 2021). A site's number counts its element's sites in the structure's order.", "Spin–orbit coupling is left out, which can move the gradients at and beside Pt. In our tests it moved some heavy elements' by next to nothing, and Bi's in Bi₂Se₃ by over half.", "We haven't compared a gradient at Pt with measurement, so the known error doesn't cover it."], "caution": "Some of these results are doubtful; see the notes after them.", "structure": {"cell": {"a": 8.854, "b": 3.875, "c": 6.184, "beta": 97.3}, "sites": [["Mo", "4i", 0.2801, 0, 0.8616], ["Pd", "2a", 0, 0, 0], ["Pd", "4i", 0.1443, 0, 0.4319], ["Pt", "4i", 0.4271, 0, 0.2746]], "relaxed_in": "r²SCAN", "starting_structure": "a calculated one from the Alexandria database"}, "values": {"sites": {"Mo": {"Vzz_1e21_V_per_m2": 2.05, "asymmetry": 0.04, "isotope": "95Mo", "quadrupole_coupling_size_MHz": 1.09, "highest_NQR_line_MHz": 0.328}, "Pd1": {"Vzz_1e21_V_per_m2": 4.25, "asymmetry": 0.66, "isotope": "105Pd", "quadrupole_coupling_size_MHz": 67.8, "highest_NQR_line_MHz": 19.0}, "Pd2": {"Vzz_1e21_V_per_m2": 3.44, "asymmetry": 0.65, "isotope": "105Pd", "quadrupole_coupling_size_MHz": 54.9, "highest_NQR_line_MHz": 15.4}, "Pt": {"Vzz_1e21_V_per_m2": 4.62, "asymmetry": 0.21, "Vzz_axis": "at 87° to its shortest bond (to Pd)"}}}, "ground_state": {"method": "r²SCAN", "program": "our DFT code", "energy_above_hull_meV_per_atom": 66, "magnetic_order": "none"}, "notes_on_the_results": {"notes": ["By Löwdin's projections in our DFT code, Pt's d orbitals hold 8.89 electrons, and dxy + dx²−y² − (dxz + dyz)/2 − dz² is +0.06, with z along the axis of Vzz. These counts move charge from anions to cations, so they compare only between sites with like neighbours, and to about 0.03 electron. A positive imbalance makes Vzz more positive, but uneven p orbitals, which aren't counted, often outweigh it.", "The gradient at Pd1, Pd2 and Pt is what is left of large parts that cancel. In our repeats of gradients over 0.3 × 10²¹ V/m² that passed our other checks, our DFT code's and VASP's sizes differed by over a quarter at 3 of 36 sites of Pd.", "At Mo, Pd1 and Pd2, a coarser mesh of k-points may change the gradient by up to a quarter, or by 0.04 × 10²¹ V/m² where it is small."]}, "run_times": {"this_property": ["Our DFT code, r²SCAN single point with electric field gradients (7 atoms, 4,032 k-points): 74 s on 16 vCPUs (Intel Xeon).", "Our DFT code, r²SCAN single point with electric field gradients on a coarser k-mesh as a check (7 atoms, 1,944 k-points): 1.9 min on 4 vCPUs (Intel Xeon).", "Our DFT code, r²SCAN single point (7 atoms, 864 k-points): 15 s on 16 vCPUs (AMD EPYC).", "Together these used 32 vCPU-minutes."]}}